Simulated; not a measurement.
{"formula": "Mg2Pt3Al", "space_group": "P-3m1", "property": "plasma frequency and Fermi velocity", "method": {"name": "r²SCAN", "program": "The DFT code and BoltzTraP2 26.3.1", "known_error": "In our tests on 28 metals, its plasma frequencies missed the measured ones by 13% in the median and were mostly too high, most of all in the magnets Fe and FeSn, at 1.7 and 2.6 times the measured."}, "notes": ["BoltzTraP2 interpolated the bands from 1661 irreducible k-points. The sums over the Fermi surface are at 300 K, without spin–orbit coupling. The plasma frequency is Drude's, unscreened. All electrons are taken to have one mean free path λ, which isn't calculated. Correlations that make electrons heavier are left out."], "values": {"plasma_frequency_eV": 7.52, "rms_fermi_velocity_1e5_m_per_s": 9.35, "resistivity_times_mean_free_path_1e-16_ohm_m2": 8.41, "lowest_plasma_frequency_eV": 7.32, "highest_plasma_frequency_eV": 7.62, "resistivity_times_mean_free_path_along_best_axis_1e-16_ohm_m2": 8.16, "resistivity_times_mean_free_path_along_worst_axis_1e-16_ohm_m2": 8.98}, "structure": {"cell": {"a": 4.395, "c": 5.39}, "sites": [["Mg", "2d", "1/3", "2/3", 0.1597], ["Pt", "1a", 0, 0, 0], ["Pt", "2d", "1/3", "2/3", 0.652], ["Al", "1b", 0, 0, 0.5]], "relaxed_in": "r²SCAN", "starting_structure": "a calculated one from the Alexandria database"}, "ground_state": {"method": "r²SCAN", "program": "dft", "energy_above_hull_meV_per_atom": 43, "magnetic_order": "none"}, "notes_on_the_results": {"notes": ["The plasma frequency is 7.62 eV in the ab plane and 7.32 along c, with a root mean square of 7.52. On their own k-mesh, these sums have 0.37 states per eV and atom at the Fermi level.", "The resistivity times λ is 8.16 × 10⁻¹⁶ Ω m² in the ab plane and 8.98 along c, with a harmonic mean of 8.41.", "The remaining notes are on the crystal's structure and ground state.", "The crystal lies 43 meV per atom above another structure of this formula, one from Alexandria in space group Cmmm."]}, "run_times": {"this_property": ["r²SCAN single point with band energies, 5 runs (6 atoms, 486 k-points): from 14 s (bands at 101 k-points) to 26 s (bands at 320 k-points) on 4 vCPUs (Intel Xeon), summing to 1.7 min.", "r²SCAN single point with band energies, 2 runs (6 atoms, 486 k-points): 12 s (bands at 1,661 k-points) and 14 s (bands at 606 k-points) on 16 vCPUs.", "BoltzTraP2, band interpolation and Boltzmann transport, 4 runs (6 atoms, 4 bands): from 8 s (101 irreducible k-points) to 21 s (1,661 irreducible k-points) on 4 vCPUs (AMD EPYC), summing to 49 s.", "Together these used 17 vCPU-minutes."]}}